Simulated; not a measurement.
{"formula": "Zr3NiRhAuAl3", "space_group": "P-6", "property": "electric field gradients and quadrupole couplings", "method": {"name": "r²SCAN", "program": "our DFT code", "known_error": "These runs use's own PAW data, which differ from the ground state's."}, "notes": ["The gradients are for atoms at rest. Vzz is the tensor's principal value of largest size. A coupling is the size of eQVzz/h, for the isotope's tabulated quadrupole moment Q (Stone, IAEA, INDC(NDS)-0833, 2021).", "Spin–orbit coupling is left out, which can move the gradients at and beside Au. In our tests it moved some heavy elements' by next to nothing, and Bi's in Bi₂Se₃ by over half."], "caution": "Some of these results are doubtful; see the notes after them.", "structure": {"cell": {"a": 7.113, "c": 3.535}, "sites": [["Zr", "3j", 0.0168, 0.4057, 0], ["Ni", "1a", 0, 0, 0], ["Rh", "1d", "1/3", "2/3", 0.5], ["Au", "1f", "2/3", "1/3", 0.5], ["Al", "3k", 0.2439, 0.2406, 0.5]], "relaxed_in": "r²SCAN", "starting_structure": "a calculated one from the Open Quantum Materials Database"}, "values": {"sites": {"Zr": {"Vzz_1e21_V_per_m2": 3.75, "asymmetry": 0.05, "isotope": "91Zr", "quadrupole_coupling_size_MHz": 16.0, "highest_NQR_line_MHz": 4.79}, "Ni": {"Vzz_1e21_V_per_m2": 2.42, "asymmetry": 0.0, "isotope": "61Ni", "quadrupole_coupling_size_MHz": 9.46, "highest_NQR_line_MHz": 4.73}, "Rh": {"Vzz_1e21_V_per_m2": 17.1, "asymmetry": 0.0}, "Au": {"Vzz_1e21_V_per_m2": 21.4, "asymmetry": 0.0, "Vzz_axis": "along c", "isotope": "197Au", "quadrupole_coupling_size_MHz": 284, "highest_NQR_line_MHz": 142}, "Al": {"Vzz_1e21_V_per_m2": -0.84, "asymmetry": 0.48, "isotope": "27Al", "quadrupole_coupling_size_MHz": 2.99, "highest_NQR_line_MHz": 0.86}}}, "ground_state": {"method": "r²SCAN", "program": "our DFT code", "energy_above_hull_meV_per_atom": 5, "magnetic_order": "none"}, "notes_on_the_results": {"notes": ["By Löwdin's projections in our DFT code, Au's d orbitals hold 9.48 electrons, and dxy + dx²−y² − (dxz + dyz)/2 − dz² is −0.03, with z along the axis of Vzz. These counts move charge from anions to cations, so they compare only between sites with like neighbours, and to about 0.03 electron. A positive imbalance makes Vzz more positive, but uneven p orbitals, which aren't counted, often outweigh it.", "The gradient at Au is less sure than the known error says. Those of linear gold(I) were 11 to 38% too small, and those of square-planar gold(III) up to 1.9 mm/s off, most of all where the measured one is near zero.", "The gradient at Ni is less sure than the known error says. In our repeats of gradients over 0.3 × 10²¹ V/m² that passed our other checks, our DFT code's and VASP's sizes differed by over a quarter at 17 of 48 sites of Ni, against 4% of the sites of most other elements.", "At Zr, Ni, Rh and Al, a coarser mesh of k-points may change the gradient by up to a quarter, or by 0.04 × 10²¹ V/m² where it is small."]}, "run_times": {"this_property": ["Our DFT code, r²SCAN single point with electric field gradients (9 atoms, 3,312 k-points): 4.0 min on 4 vCPUs (Intel Xeon).", "Our DFT code, r²SCAN single point with electric field gradients on a coarser k-mesh as a check (9 atoms, 1,458 k-points): 48 s on 4 vCPUs (Intel Xeon).", "Our DFT code, r²SCAN single point (9 atoms, 686 k-points): 42 s on 4 vCPUs (AMD EPYC).", "Together these used 22 vCPU-minutes."]}}